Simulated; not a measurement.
{"property": "XPS core-level shifts at a defect", "host": "Hf₀.₅Zr₀.₅O₂ in hafnia's polar orthorhombic form, with Hf and Zr in alternate (001) planes", "formula": "HfZrO4", "space_group": "Pc", "defect": "C on a site of O next to Mg on a site of Hf", "symbol": "C_O–Mg_Hf(-2)", "charge": -2, "series": ["Core-level shifts of C in Hf₀.₅Zr₀.₅O₂ in hafnia's polar orthorhombic form, with Hf and Zr in alternate (001) planes", "Core-level shifts of Mg in Hf₀.₅Zr₀.₅O₂ in hafnia's polar orthorhombic form, with Hf and Zr in alternate (001) planes", "Core-level shifts of the host's atoms around a guest on a site of O next to Mg on a site of Hf in Hf₀.₅Zr₀.₅O₂ in hafnia's polar orthorhombic form, with Hf and Zr in alternate (001) planes"], "method": "Every value is calculated by DFT, and not measured, in the plane-wave PAW program VASP 6.6.1. The cell has 144 sites, on a lattice from r²SCAN in our DFT code, with one mean-value k-point, a cutoff of 410 eV and the PAW files C, Hf_sv_GW, Mg_GW, O and Zr_sv. The start is the lowest state of this charge in an earlier search of many sites, shapes and spins, in r²SCAN and HSE06. Its relaxation is in the meta-GGA r²SCAN, as a closed shell. That state's bonds, charges and core levels are used to choose at most three atoms, within 5.5 Å of the defect. On that structure, r²SCAN, the screened hybrid HSE06 and the GGA PBEsol give each one's binding energy as the difference of two total energies (ΔSCF), without and with a whole core hole. Its electron leaves the cell, the valence electrons relax, and the atoms and the other core electrons are held. The hole has no spin, and there is no spin–orbit coupling. Such an energy holds a constant of the PAW file, so only its shift is given, from a reference in the same supercell. Our own code aligns each cell with the perfect one by its far atoms' core levels, and takes out the potential of a charged defect's images, as Kumagai and Oba's point charges (Phys. Rev. B 89, 195205) in the crystal's calculated static permittivity. Bader charges are from critic2, with the smooth valence density summed in the whole density's basins, so they can differ from all-electron ones. The warm-ups start from neutral atoms' density, which in a charged cell draws a harmless warning from VASP's mixer (BRMIX).", "definitions": "A positive shift is to a higher binding energy. It's that between two peaks of one sample, with one Fermi level, in the limit of few defects. A defect that moves the Fermi level also moves all the peaks together, which isn't counted. A charged defect's own potential is counted, with no screening by free carriers or by a nearby defect of the other sign. The initial-state part is from the Kohn–Sham core level in the ground state, and the screening part is the rest, which is negative where the electrons screen the hole better than at the reference. The final state is the one that an SCF with a closed shell reached, and there are no satellites, widths or intensities. Few atoms lie beside a dilute defect, so a shift doesn't show that its peak could be seen. A small v is a vacancy.", "lab_check": "This method missed its lab check, whose mark was a mean miss of 25%. On 36 shifts of a host's atom with one or two known bonds changed, r²SCAN's mean miss was 0.63 eV, or 56% of the measured shifts' mean size (59% in HSE06 and 52% in PBEsol). Of the 34 that were measured at 0.3 eV or more, it gave 33 the right sign and 1 almost no shift, but it gave the smaller shift of Si–H in silicon the wrong sign. All are lines of O, C, Si, Ge or As, so no metal's line was checked, and none was measured at a lone defect in a bulk crystal. They are of the same bond at a surface, at an interface or in a film, where its strain, screening and charge differ. Our shift was too large in 13 of the 14 where our defect was charged (mostly O–H), and too small in 15 of the 22 where it was neutral. On 6 shifts between two forms of a guest, mostly in heavily doped or implanted samples, r²SCAN's mean miss was 2.55 eV (89%), with every sign right. Most of that miss is from two shifts in SiO₂ between forms of opposite charge, which it made about 2.5 times too large.", "known_error": "In our tests in r²SCAN, a cell about twice as large moved 35 shifts at 16 charged defects by a mean 0.02 eV (1.5% of their mean size) and at most 0.08, and 12 shifts at 6 neutral ones by a mean 0.04 eV (6%) and at most 0.15, at a deep defect in silicon. A cutoff of 600 eV with harder PAW files for the light elements moved 20 shifts by a mean 0.01 eV (0.7%). Like atoms' core levels in the perfect cells differ by up to 0.04 eV, and mostly by under 0.01, so a shift of under 0.1 eV means little. Searching 61 defects again, with three times the random moves, found a lower state at 7 of their 183 stable charges (4%).", "notes": ["In our test on one pair of gas molecules, the frozen core of this PAW file for Mg made the Mg 2p shift 13% larger than all-electron ΔSCF's in PySCF."], "lines": [{"line": "C 1s", "atom": "C1", "which": "the defect's own C", "neighbours_in_r²SCAN": "1 O at 1.53 Å, 2 Zr at 2.13 to 2.47 Å, 1 Hf at 2.18 Å and 1 Mg at 2.21 Å", "Bader_charge_in_r²SCAN_e": -1.0, "against": "the line of C_O(-2) in the same crystal", "shift_eV": {"r²SCAN": 2.17, "HSE06": 2.19, "PBEsol": 2.03}, "agreement_between_methods": "The three methods agree on the sign. They span 0.16 eV, or 8% of their mean size.", "parts_in_r²SCAN_eV": {"initial_state": 2.01, "screening": 0.16}, "alignment_and_images_included_in_r²SCAN_eV": -0.1, "reference_sites_in_r²SCAN": [{"neighbours": "2 Hf at 2.09 to 2.15 Å, 2 Zr at 2.10 to 2.13 Å and 3 O at 2.63 to 2.64 Å", "Bader_charge_e": -1.77}]}, {"line": "Mg 2p", "atom": "Mg2", "which": "the defect's own Mg", "neighbours_in_r²SCAN": "6 O at 1.98 to 2.40 Å and 1 C at 2.21 Å", "Bader_charge_in_r²SCAN_e": 1.69, "against": "the line of Mg_Hf(-2) in the same crystal", "shift_eV": {"r²SCAN": -0.38, "HSE06": -0.41, "PBEsol": -0.35}, "agreement_between_methods": "The three methods agree on the sign. They span 0.06 eV, or 16% of their mean size.", "parts_in_r²SCAN_eV": {"initial_state": -0.18, "screening": -0.2}, "alignment_and_images_included_in_r²SCAN_eV": 0.02, "reference_sites_in_r²SCAN": [{"neighbours": "7 O at 2.06 to 2.52 Å", "Bader_charge_e": 1.71}]}, {"line": "O 1s", "atom": "O3", "which": "the O whose bonds the defect changes most, or one of several such, which is on or near a site of its own, 1.5 Å from the nearest part of the defect", "neighbours_in_r²SCAN": "1 C at 1.53 Å, 1 Mg at 2.03 Å, 1 Zr at 2.10 Å and 1 Hf at 2.73 Å", "Bader_charge_in_r²SCAN_e": -1.22, "against": "the line of O on the same kind of site in the perfect crystal", "shift_eV": {"r²SCAN": 0.6, "HSE06": 0.52, "PBEsol": 0.61}, "shift_from_the_mean_line_of_all_its_sites_eV": {"r²SCAN": 0.38, "HSE06": 0.28, "PBEsol": 0.39}, "agreement_between_methods": "The three methods agree on the sign. They span 0.09 eV, or 16% of their mean size.", "parts_in_r²SCAN_eV": {"initial_state": 0.7, "screening": -0.1}, "alignment_and_images_included_in_r²SCAN_eV": -0.36, "reference_sites_in_r²SCAN": [{"share": 0.25, "neighbours": "2 Hf at 2.12 to 2.24 Å and 2 Zr at 2.15 to 2.26 Å", "Bader_charge_e": -1.34, "shift_from_the_mean_eV": 0.21}, {"share": 0.25, "neighbours": "2 Hf at 2.13 to 2.25 Å and 2 Zr at 2.13 to 2.26 Å", "Bader_charge_e": -1.34, "shift_from_the_mean_eV": 0.23}, {"is_this_atom's": true, "share": 0.25, "neighbours": "2 Hf at 2.04 to 2.13 Å and 1 Zr at 2.17 Å", "Bader_charge_e": -1.32, "shift_from_the_mean_eV": -0.22}, {"share": 0.25, "neighbours": "2 Zr at 2.04 to 2.16 Å and 1 Hf at 2.13 Å", "Bader_charge_e": -1.32, "shift_from_the_mean_eV": -0.22}]}], "structure_in_r²SCAN": {"shape": "One C lies 0.69 Å from a 3-fold site of O, with 1 O at 1.53 Å, 2 Zr at 2.13 to 2.47 Å, 1 Hf at 2.18 Å and 1 Mg at 2.21 Å. One Mg lies on a 7-fold site of Hf, with 6 O at 1.98 to 2.40 Å and 1 C at 2.21 Å. Those two atoms are 2.21 Å apart. The site of O that holds C is of kind 3 of 4, which has 2 Hf at 2.04 to 2.14 Å and 1 Zr at 2.17 Å in the perfect crystal.", "largest_force_eV_per_Å": 0.03, "triplet_above_the_closed_shell_at_this_structure_and_k_point_eV": 2.09, "nearest_and_most_shifted_atoms": {"columns": "atom, x, y and z (Å from the defect's middle), Bader charge (e), and initial-state shift (eV; C 1s, Hf 4f, Mg 2p, O 1s and Zr 3d) from its own site in the perfect crystal, or for one of the defect's own atoms from its reference", "rows": ["C1 0.570 0.781 -0.537 -1.00 +2.01", "Mg2 -0.570 -0.781 0.538 +1.69 -0.18", "O3 -0.926 1.014 -0.341 -1.22 +0.70", "O4 -2.010 -1.586 1.636 -1.37 -0.69", "O5 0.678 -1.998 1.674 -1.37 -0.60", "Zr6 1.508 -0.430 -2.022 +2.46 -1.09", "Hf7 1.997 2.174 0.355 +2.51 -0.68", "O8 0.490 -2.054 -0.897 -1.38 -0.79", "O9 -0.090 0.365 2.393 -1.32 -0.69", "O10 -2.231 -1.643 -0.962 -1.33 -0.59", "Zr11 -0.771 2.085 -2.146 +2.59 -0.65", "O12 0.415 3.349 -0.914 -1.32 -0.44", "O13 -0.071 0.477 -3.152 -1.30 -0.41", "O14 3.605 1.042 -0.419 -1.34 +0.03", "Zr15 -0.912 -2.900 2.889 +2.66 -0.34", "O16 0.640 3.135 1.636 -1.34 -0.24"]}, "references": {"C_O(-2)": "One C lies on a 4-fold site of O, with 2 Hf at 2.09 to 2.15 Å, 2 Zr at 2.10 to 2.13 Å and 3 O at 2.63 to 2.64 Å. The site of O that holds C is of kind 1 of 4, which has 2 Hf at 2.12 to 2.24 Å and 2 Zr at 2.15 to 2.26 Å in the perfect crystal.", "Mg_Hf(-2)": "One Mg lies on a 7-fold site of Hf, with 7 O at 2.06 to 2.52 Å."}, "primitive_cell_Å": ["0.0000 5.0511 0.0000", "-0.0077 0.0000 5.0781", "5.2654 0.0000 -0.0080"], "supercell_matrix": [[-2, 1, -1], [1, -2, -1], [-1, -2, 1]], "nearest_image_Å": 12.5}, "run_times": ["r²SCAN relaxation in VASP, with core levels and a triplet's single point, 3 runs (144 atoms): 825 to 993 s each on 16 vCPUs (AMD EPYC).", "r²SCAN relaxation of the perfect cell in VASP, with core levels (144 atoms): 748 s on 16 vCPUs (AMD EPYC).", "r²SCAN single point in VASP, and its Bader charges in critic2, 4 runs (144 atoms): 228 to 342 s each on 16 vCPUs (AMD EPYC).", "r²SCAN single points without a core hole and with each, in VASP, from a semilocal warm-up, 4 runs (144 atoms): 526 to 1,071 s each on 16 vCPUs (AMD EPYC, Intel Xeon).", "HSE06 single point without a core hole, in VASP, from a semilocal warm-up, 4 runs (144 atoms): 1,276 to 1,704 s each on 16 vCPUs (AMD EPYC).", "HSE06 single point with a core hole, in VASP, from a semilocal warm-up, 9 runs (144 atoms): 953 to 2,092 s each on 16 vCPUs (AMD EPYC, Intel Xeon).", "PBEsol single points without a core hole and with each, in VASP, from a semilocal warm-up, 4 runs (144 atoms): 225 to 624 s each on 16 vCPUs (AMD EPYC).", "PBEsol single point without a core hole, in VASP, from a semilocal warm-up (144 atoms): 122 s on 16 vCPUs (AMD EPYC)."]}